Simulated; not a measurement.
{"formula": "VB2", "space_group": "P6/mmm", "property": "relaxed structure and formation energy", "method": {"name": "r²SCAN", "program": "dft", "known_error": "On alloys and other crystals with few anions or none in our tests, it missed measured formation enthalpies by 0.05 eV per atom and volumes by 1.5% on average."}, "notes": ["A learned potential took the relaxation's first steps, and DFT finished it. No distortion of lower symmetry was looked for, except any that an order of spins or orbitals brings, so the crystal may be unstable against one.", "The hull is built from a list of measured and predicted phases of these elements, in the same method. Most of those were relaxed by a learned potential and then loosely by DFT, which in a few left the potential's cell as it was.", "In our tests the cohesive energies of 22 transition metals missed by 0.4 eV per atom on average, and a compound carries its elements' errors in proportion.", "The states at the Fermi level are averaged over about 0.1 eV.", "The formation energy is relative to bcc V and α-rhombohedral B.", "Our list of phases has no other structure of this formula, so none was compared."], "values": {"formation_energy_eV_per_atom": -0.774, "energy_above_hull_meV_per_atom": 0, "cohesive_energy_eV_per_atom": 6.46, "band_gap_eV": 0.0, "states_at_fermi_level_per_eV_per_atom": 0.39, "unenhanced_sommerfeld_coefficient_mJ_per_K2_per_mol_of_atoms": 0.93, "density_g_per_cm3": 5.18, "volume_Å3_per_atom": 7.75, "magnetic_order": "none", "dimensions_of_bonding": 3, "is_polar": false, "nearest_neighbours_Å": {"B–B": 1.72, "V–B": 2.29}, "neighbours": {"V": "12 B at 2.29 Å and 8 V (6 at 2.99 and 2 at 3.01 Å)", "B": "3 B at 1.72 Å and 6 V at 2.29 Å"}, "lowest_mixture_of_other_formulas": [{"formula": "V2B3", "space_group": "Cmcm", "share_of_atoms": 0.556, "formation_energy_eV_per_atom": -0.848, "structure_is_from": "the Materials Project"}, {"formula": "VB3", "space_group": "C2/m", "share_of_atoms": 0.444, "formation_energy_eV_per_atom": -0.545, "structure_is_from": "OQMD"}], "energy_above_that_mixture_meV_per_atom": -61}, "measured": ["Measured at 295 K: a = 2.998 Å and c = 3.056 Å (Terlan et al., Acta Crystallographica B, 2015; COD 2107290). The relaxed volume is 2.2% smaller.", "The measured enthalpy of formation is −0.733 eV per atom, at 298 K, by solute-solvent drop calorimetry, taken here to be of the form with space group P6/mmm (quoted by Colinet and Tedenac, Crystals, 2015).", "The measured bulk modulus is 262 GPa, with its pressure derivative fixed at 4, by high-pressure x-ray diffraction (Wang et al., Inorganic Chemistry, 2018).", "The measured hardness is 27.2 GPa, a Vickers hardness, by indentation (Wang et al., Inorganic Chemistry, 2018).", "The measured melting point is 3020 K (quoted by Miettinen et al., Archives of Metallurgy and Materials, 2019).", "The measured linear thermal expansion is 4.7 × 10⁻⁶/K, in the basal plane, at 300 K, by x-ray diffraction, on a powder (Lonnberg, Journal of the Less-Common Metals, 1988).", "The measured Sommerfeld coefficient is 4 mJ/K² per mole of formula units, from the heat capacity, on a strongly textured, nearly single-crystalline sample (Bauer et al., arXiv:1412.1629, 2014).", "The measured quadrupole coupling of its B atoms is 0.4 MHz, for ¹¹B, by nuclear magnetic resonance (assessed by Bastow et al., Solid State Nuclear Magnetic Resonance, 2026).", "The measured quadrupole coupling of its V atoms is 2.18 ± 0.17 MHz, for ⁵¹V, by nuclear magnetic resonance (assessed by Bastow et al., Solid State Nuclear Magnetic Resonance, 2026).", "A measured enthalpy of formation is usually for about 298 K, and from the elements in their standard states. It includes zero-point motion and the heat that the compound and its elements take up from 0 K, which a calculated formation energy leaves out.", "Measured: Sommerfeld coefficient 1.33 mJ/(K² mol of atoms) (from the heat capacity, on a strongly textured, nearly single-crystalline sample).", "Measured: Sommerfeld coefficient 1.61 mJ/(K²·mol of atoms).", "Measured: Sommerfeld coefficient 1.58 mJ/(K²·mol of atoms).", "Measured: band gap 0 eV (a metal, no gap).", "Measured: cohesive energy 6.43 eV per atom (hexagonal, atomization energy from thermochemical data at 298 K).", "Measured: cohesive energy 6.334 eV per atom (derived from formation enthalpy at 298 K).", "Measured: cohesive energy 438.2 kcal/mol (derived from the formation enthalpy).", "Measured: density 5.1 g/cm³ (AlB2 type, X-ray density).", "Measured: density 5.1 g/cm³ (hexagonal, X-ray).", "Measured: formation enthalpy -203.76 kJ/mol (298 K).", "Measured: formation enthalpy -203.8 kJ/mol (hexagonal, 298 K).", "Measured: formation enthalpy -212.1 kJ/mol (298 K, solute-solvent drop calorimetry).", "Measured: volume 7.82 Å³/atom (diffraction).", "Measured: volume 7.93 Å³/atom (295 K, diffraction)."], "structure": {"cell": {"a": 2.986, "c": 3.013}, "sites": [["V", "1a", 0, 0, 0], ["B", "2d", "1/3", "2/3", 0.5]], "relaxed_in": "r²SCAN", "before_relaxation": {"source": "a measured one from the Crystallography Open Database", "space_group": "P6/mmm", "cell": {"a": 2.998, "c": 3.056}, "sites": [["V", "1a", 0, 0, 0], ["B", "2d", "1/3", "2/3", 0.5]]}}, "notes_on_the_results": {"notes": ["The relaxed crystal is itself among the listed phases, one from the Materials Project, and the Materials Project or the COD lists a sample in its space group.", "No lower state came from starting with parallel or opposed spins."]}, "run_times": {"relaxation_and_ground_state": ["r²SCAN single point, 8 runs: from 1 s (3 atoms, 12×12×12 k-mesh, light settings) to 11 s (6 atoms, 864 k-points, spin-polarised, light settings) on 4 vCPUs (Intel Xeon), summing to 51 s.", "r²SCAN relaxation, 2 runs (3 atoms, 5 steps): 6 s (1,764 k-points) and 17 s (22×22×22 k-mesh) on 4 vCPUs (Intel Xeon).", "r²SCAN single point with band energies (3 atoms, 13×13×13 k-mesh, bands at 632 k-points): 4 s on 4 vCPUs (Intel Xeon).", "Together these used 5.2 vCPU-minutes."]}}